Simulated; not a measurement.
{"series": "Wet etching by Cl₂, as an oxidant, with 3 further water molecules: Si(SiH₃)–SiH₃, with H or F on the centre", "what_changes": "the number of F groups on the centre", "about": "These values are gathered from the members' own records, and the series may have further members that aren't given here. A pair of members is compared in the methods that have both. The methods disagree on it if two put it in opposite orders, each by more than any stated margin, and it's otherwise too close to tell if one is within that margin. Signs are counted likewise. A percentage is null where the mean size is within the margin. Agreement between methods doesn't show that they're right.", "quantities": [{"quantity": "the free-energy barrier at 25 °C, in kJ/mol, as the largest rise from the separate reactants, their complex or an intermediate", "methods_and_checks": ["Each cluster is a free molecule, whose name gives the bond that breaks after a dash, or as atoms 1 and 2 of its SMILES, and one step's rate isn't a film's etch rate. The functionals' values are def2-TZVPD single points by PySCF 2.15.1, in SMD water unless another continuum is named, on B3LYP-D4's structures, which a learned potential proposed, and with B3LYP-D4's vibrations. Any CCSD(T) is Psi4 1.11's DLPNO, with MP2's correction to the basis limit and ωB97M-V's solvation. The separate reactants are the cluster alone, and the etchant with its waters, each at 1 mol/L but for water, which is pure. Every method's barrier is along the path whose top is the lowest found by ωB97M-V, though it may start from a minimum beside that path, and every method's highest free energy is on that same path, which needn't be the lowest by the other methods. These calculations missed their check against measurements. ωB97M-V's barriers are 13 kJ/mol (17%) off on average for molecules in water, and order 49 of 53 clearly different pairs rightly, but its differences are about as far off as the measured ones are large. Against films' etch rates it's 27 kJ/mol (30%) off for Si, Ge and their compounds, and 44 (54%) too low for metals' oxides. It orders only 24 of 35 clear pairs of films rightly, and wrongly makes nitride faster than silica in dilute HF, and Ge slower than Si in H₂O₂.", "The products' complex is the lowest oxidised form that was found, which may lie further steps beyond the last saddle."], "members": [{"member": "SiH₂(SiH₃)–SiH₃", "note": "Oxidation in one step.", "ωB97M-V": 101.6, "PBE0-D3(BJ)": 86.0, "r²SCAN-D4": 78.8, "LC-ωPBE-D3(BJ)": 113.3, "CCSD(T)": 103.2, "ωB97M-V in C-PCM": 106.2}, {"member": "Si(SiH₃)F₂–SiH₃", "note": "Oxidation in several steps.", "ωB97M-V": 64.7, "CCSD(T)": 81.1, "ωB97M-V in C-PCM": 77.6}]}, {"quantity": "the path's highest free energy above the separate reactants at 25 °C, in kJ/mol", "methods_and_checks": ["Each cluster is a free molecule, whose name gives the bond that breaks after a dash, or as atoms 1 and 2 of its SMILES, and one step's rate isn't a film's etch rate. The functionals' values are def2-TZVPD single points by PySCF 2.15.1, in SMD water unless another continuum is named, on B3LYP-D4's structures, which a learned potential proposed, and with B3LYP-D4's vibrations. Any CCSD(T) is Psi4 1.11's DLPNO, with MP2's correction to the basis limit and ωB97M-V's solvation. The separate reactants are the cluster alone, and the etchant with its waters, each at 1 mol/L but for water, which is pure. Every method's barrier is along the path whose top is the lowest found by ωB97M-V, though it may start from a minimum beside that path, and every method's highest free energy is on that same path, which needn't be the lowest by the other methods. These calculations missed their check against measurements. ωB97M-V's barriers are 13 kJ/mol (17%) off on average for molecules in water, and order 49 of 53 clearly different pairs rightly, but its differences are about as far off as the measured ones are large. Against films' etch rates it's 27 kJ/mol (30%) off for Si, Ge and their compounds, and 44 (54%) too low for metals' oxides. It orders only 24 of 35 clear pairs of films rightly, and wrongly makes nitride faster than silica in dilute HF, and Ge slower than Si in H₂O₂.", "The products' complex is the lowest oxidised form that was found, which may lie further steps beyond the last saddle."], "members": [{"member": "SiH₂(SiH₃)–SiH₃", "ωB97M-V": 101.6, "PBE0-D3(BJ)": 86.0, "r²SCAN-D4": 78.8, "LC-ωPBE-D3(BJ)": 113.3, "CCSD(T)": 103.2, "ωB97M-V in C-PCM": 106.2}, {"member": "Si(SiH₃)F₂–SiH₃", "ωB97M-V": 64.7, "CCSD(T)": 81.1, "ωB97M-V in C-PCM": 77.6}]}, {"quantity": "the free energy of the whole reaction with the neutral reagent, between separate molecules with no explicit water at 25 °C, in kJ/mol", "methods_and_checks": ["Each cluster is a free molecule, whose name gives the bond that breaks after a dash, or as atoms 1 and 2 of its SMILES, and one step's rate isn't a film's etch rate. The functionals' values are def2-TZVPD single points by PySCF 2.15.1, in SMD water unless another continuum is named, on B3LYP-D4's structures, which a learned potential proposed, and with B3LYP-D4's vibrations. Any CCSD(T) is Psi4 1.11's DLPNO, with MP2's correction to the basis limit and ωB97M-V's solvation. The separate reactants are the cluster alone, and the etchant with its waters, each at 1 mol/L but for water, which is pure.", "Against eight measured equilibria, ωB97M-V's net reactions are 28 kJ/mol (109%) too favourable for the four in which HF replaces a borate's OH, and 6 (47%) off on average for the rest."], "members": [{"member": "SiH₂(SiH₃)–SiH₃", "ωB97M-V": -355.1, "PBE0-D3(BJ)": -337.9, "r²SCAN-D4": -347.9, "LC-ωPBE-D3(BJ)": -350.8, "CCSD(T)": -352.6, "ωB97M-V in C-PCM": -352.6}, {"member": "Si(SiH₃)F₂–SiH₃", "ωB97M-V": -387.3, "PBE0-D3(BJ)": -370.2, "r²SCAN-D4": -383.3, "LC-ωPBE-D3(BJ)": -382.2, "CCSD(T)": -385.8, "ωB97M-V in C-PCM": -385.2}], "agreement": {"margin": 4.0, "all methods": {"on_each_member's_sign": {"agree": 2, "disagree": 0}, "on_each_pair's_order": {"agree": 1, "disagree": 0}}, "PBE0-D3(BJ) against ωB97M-V": {"on_each_member's_sign": {"agree": 2, "disagree": 0}, "on_each_pair's_order": {"agree": 1, "disagree": 0}, "mean_difference": 17.2, "mean_absolute_difference_as_percent_of_the_mean_size": 4.6, "mean_absolute_difference_in_changes_between_members_as_percent_of_their_mean_size": 0.3}, "r²SCAN-D4 against ωB97M-V": {"on_each_member's_sign": {"agree": 2, "disagree": 0}, "on_each_pair's_order": {"agree": 1, "disagree": 0}, "mean_difference": 5.6, "mean_absolute_difference_as_percent_of_the_mean_size": 1.5, "mean_absolute_difference_in_changes_between_members_as_percent_of_their_mean_size": 9.9}, "LC-ωPBE-D3(BJ) against ωB97M-V": {"on_each_member's_sign": {"agree": 2, "disagree": 0}, "on_each_pair's_order": {"agree": 1, "disagree": 0}, "mean_difference": 4.7, "mean_absolute_difference_as_percent_of_the_mean_size": 1.3, "mean_absolute_difference_in_changes_between_members_as_percent_of_their_mean_size": 2.5}, "CCSD(T) against ωB97M-V": {"on_each_member's_sign": {"agree": 2, "disagree": 0}, "on_each_pair's_order": {"agree": 1, "disagree": 0}, "mean_difference": 2.0, "mean_absolute_difference_as_percent_of_the_mean_size": 0.5, "mean_absolute_difference_in_changes_between_members_as_percent_of_their_mean_size": 3.1}, "ωB97M-V in C-PCM against ωB97M-V": {"on_each_member's_sign": {"agree": 2, "disagree": 0}, "on_each_pair's_order": {"agree": 1, "disagree": 0}, "mean_difference": 2.3, "mean_absolute_difference_as_percent_of_the_mean_size": 0.6, "mean_absolute_difference_in_changes_between_members_as_percent_of_their_mean_size": 1.2}}}]}